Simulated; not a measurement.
{"material": "amorphous SiO₂/largely crystalline HfO₂ with an oxide layer of 50% Ga and 50% Sr", "family": "dipole layers between amorphous silica and largely crystalline hafnia", "design": {"dopant": "Sr", "codopant": "Ga", "share": 50}, "added_cations_1e14_per_cm2": {"Ga": 3.63, "Sr": 3.63}, "method": "Learned potentials made this structure. NEP89 quenched the two films, and PET-MAD relaxed them, and then, with every mass set to 25 u, melted the middle of the stack at 5000 K, held it at 3200 K for 4.5 ps, cooled it to 1400 K in 9 ps and then to 100 K, and relaxed it. r²SCAN at 500 eV (PAW, Γ point, dipole correction) then relaxed it for up to 12 steps, towards 0.12 eV/Å. Atoms tagged 0 stayed where the potentials put them, and those tagged 2 moved as one body. The undoped stacks' and crystalline oxides' values were calculated beforehand in the DFT code, with the same PAW files. A threshold shift is the vacuum step of a blank, which is the same stack with a layer of HfO₂, less this stack's.", "check_against_measurements": "This method missed its check: for six elements, differences between mean shifts were 0.32 V off, where 0.25 was allowed and predicting no change gives 0.44. That supports a large change's direction, and not its size. The other quantities are unchecked. No measured shift was compared for Ga. Measured with Sr alone, in other stacks: the most negative of five caps of unknown dose (Kirsch et al., Applied Physics Letters, 2008), whose shifts were 0.25 to 0.6 V in size (Sivasubramani et al., VLSI Symposium 2007).", "limits": "There is no silicon channel, gate metal or fixed charge, and the layer was put at the interface by hand. The potentials have no explicit long-range electrostatics. PET-MAD's energies favour large dipoles more than r²SCAN's do, so it probably exaggerates differences between layers. The slab's free faces can set its gap. The melt's height is fixed by an assumed volume for each oxide, which the added thickness mostly repeats.", "note": "This is one small glass. Its step scatters from glass to glass by 0.6 to 1.2 V, depending on the layer, so only the mean of many is a prediction. A state's shares are as the DFT code divides it among the atoms, and another division would give other shares.", "zero_of_the_shifts": "The blank only adds HfO₂ to HfO₂, which should shift nothing, yet its vacuum step lies 0.26 ± 0.05 V from that of the stack with no layer, for an unknown cause. So the zero of these shifts is unsure by about that much, and those from the blank were mostly more negative than the measured ones.", "threshold_shift_of_all_cells_V": {"mean": -0.615, "standard_error": 0.08, "cells": 128, "mean_from_the_stack_with_no_layer": -0.35}, "r2SCAN": {"vacuum_step_hafnia_less_silica_eV": -0.508, "slab_gap_eV": 3.714, "highest_filled_state_shares": {"Si": 0.0, "O": 0.94, "Hf": 0.04, "Ga": 0.0, "Sr": 0.02}, "lowest_empty_state_shares": {"Si": 0.0, "O": 0.46, "Hf": 0.54, "Ga": 0.0, "Sr": 0.0}, "threshold_shift_V": -0.652, "largest_force_left_eV_per_angstrom": 0.671, "dopants": {"Ga": {"effective_coordination_number": 3.94, "oxygen_bond_angstrom": 1.849, "share_of_its_oxygens_on_Si": 0.5, "share_of_its_oxygens_on_Hf": 0.43}, "Sr": {"effective_coordination_number": 5.41, "oxygen_bond_angstrom": 2.521, "share_of_its_oxygens_on_Si": 0.68, "share_of_its_oxygens_on_Hf": 0.41}}, "Si_O_Si_bridges": 42, "oxygens_on_one_Si": 12, "O_O_bonds": 0}, "structure_from_the_learned_potentials": {"cell_angstrom": [10.5, 10.5, 29.0], "elements": "Si Si O O Si O Si O Si Si O O O O O O Si O O Si O O Si O O O O O Si O O O O Si O O Si Si O O Si O Si Si O O Si Si O O O O O O Si O O O O O O O Si O O Si O Si Si O O Si O O O O O O Hf O Hf O O O Hf O O O O O O O Hf O O Hf O O O Hf O Hf Hf Hf Hf O Hf O Hf Hf O Hf O O O O O Hf O O Hf Hf O O Hf Hf O O O O O O O O O Hf Hf O O O Hf O Hf Hf O O Ga O Sr Ga Ga Ga O O Sr Sr O O O O Sr O", "tags": "010100001110000111011110010011111110011000011100010101100011100111101110222111122111211111221222111121221221211221212112212121111211122211211112111111111111111111", "positions_angstrom": [[4.026, 0.804, 6.064], [6.101, 4.48, 14.081], [7.85, 9.579, 5.218], [7.64, 6.958, 9.647], [6.425, 9.243, 5.975], [7.815, 1.216, 8.432], [9.622, 6.257, 5.893], [5.628, 2.714, 8.711], [4.739, 8.487, 10.112], [2.689, 1.349, 11.359], [9.513, 2.725, 11.463], [0.784, 2.546, 5.373], [5.471, 4.987, 5.424], [0.204, 5.222, 5.192], [9.85, 6.064, 7.512], [5.174, 7.67, 8.787], [7.027, 2.278, 9.326], [1.859, 9.47, 8.859], [6.724, 6.075, 7.485], [6.277, 6.481, 8.922], [10.38, 4.511, 9.712], [3.591, 3.863, 10.14], [9.044, 3.903, 10.505], [9.876, 7.841, 5.546], [8.093, 5.905, 5.383], [5.052, 10.078, 10.087], [2.8, 4.302, 5.312], [1.184, 4.244, 7.386], [8.396, 6.134, 12.711], [6.74, 1.65, 10.777], [1.363, 6.609, 9.017], [2.287, 1.461, 9.737], [1.967, 0.024, 11.919], [4.706, 4.038, 9.02], [5.643, 5.209, 9.658], [3.598, 0.368, 7.597], [8.024, 10.09, 8.341], [1.744, 8.093, 9.725], [4.19, 7.235, 14.201], [4.524, 2.376, 5.908], [1.084, 0.961, 5.676], [5.212, 10.276, 5.591], [9.383, 9.387, 5.788], [7.508, 8.139, 10.734], [8.539, 5.115, 11.472], [6.48, 10.377, 12.482], [1.238, 4.073, 5.774], [2.177, 0.593, 8.386], [4.113, 4.438, 7.565], [10.269, 9.77, 13.169], [6.049, 7.687, 5.577], [3.244, 7.998, 10.449], [2.629, 0.649, 5.195], [8.023, 9.475, 9.906], [5.653, 0.541, 11.305], [6.734, 9.429, 7.578], [9.28, 9.691, 7.393], [1.032, 0.646, 7.264], [5.367, 3.902, 12.76], [7.956, 3.588, 9.382], [0.691, 8.382, 10.943], [10.432, 10.447, 5.094], [4.257, 4.004, 6.007], [1.934, 8.148, 13.165], [4.938, 4.69, 15.21], [1.01, 9.236, 12.339], [8.205, 7.674, 12.133], [0.467, 5.274, 8.406], [2.768, 6.831, 13.559], [7.075, 5.782, 13.632], [4.282, 1.294, 11.698], [6.55, 6.152, 5.89], [5.553, 9.871, 23.094], [8.019, 8.452, 21.751], [3.004, 9.995, 23.207], [2.047, 1.891, 16.689], [8.941, 10.391, 17.456], [0.37, 1.335, 21.249], [9.446, 8.686, 16.419], [0.026, 10.022, 23.25], [9.855, 1.448, 22.897], [2.927, 7.783, 17.243], [0.242, 8.017, 21.15], [0.588, 3.863, 14.66], [9.622, 4.785, 22.764], [10.357, 6.887, 16.135], [7.093, 0.282, 19.504], [2.647, 3.241, 19.54], [0.238, 4.557, 21.009], [7.619, 6.755, 19.826], [3.115, 6.652, 23.134], [8.043, 4.6, 21.58], [2.349, 1.477, 18.617], [0.619, 3.111, 23.043], [8.488, 6.478, 23.225], [6.775, 10.056, 21.524], [9.582, 9.873, 20.166], [2.393, 2.723, 12.189], [5.606, 4.066, 18.663], [4.089, 6.397, 16.122], [5.583, 1.396, 21.288], [3.824, 8.471, 18.993], [4.258, 8.334, 22.645], [1.948, 3.107, 21.518], [6.675, 10.176, 16.921], [2.771, 8.361, 21.231], [1.66, 10.058, 21.6], [8.182, 2.732, 19.525], [4.31, 1.148, 22.898], [6.068, 2.12, 19.137], [10.173, 6.156, 19.112], [9.68, 8.127, 22.802], [0.428, 6.538, 23.106], [4.94, 6.655, 18.764], [2.848, 4.899, 21.29], [2.346, 10.079, 19.42], [5.836, 1.838, 23.906], [3.877, 4.968, 19.305], [0.267, 8.396, 18.07], [8.706, 3.058, 23.606], [6.984, 6.426, 21.707], [9.731, 4.134, 19.022], [8.094, 0.968, 22.176], [3.078, 5.159, 17.419], [4.378, 5.035, 22.799], [6.819, 6.176, 18.01], [6.011, 6.864, 16.349], [6.77, 1.808, 17.225], [2.358, 6.585, 19.518], [3.534, 3.112, 22.968], [5.276, 8.616, 20.87], [8.124, 4.617, 17.554], [4.333, 1.516, 18.347], [5.607, 6.864, 23.081], [2.788, 1.243, 21.376], [1.742, 6.562, 21.536], [9.144, 0.922, 19.116], [5.334, 5.183, 21.069], [6.066, 4.391, 23.585], [9.421, 2.224, 16.123], [1.259, 6.495, 17.75], [5.254, 9.295, 18.024], [9.34, 8.005, 19.437], [6.895, 2.905, 22.666], [9.797, 6.089, 13.486], [2.824, 5.63, 12.451], [0.586, 2.958, 16.28], [0.473, 4.494, 17.427], [0.711, 4.324, 12.273], [0.302, 5.613, 14.956], [7.894, 3.123, 16.382], [3.774, 4.068, 11.939], [7.077, 3.324, 14.728], [5.498, 0.052, 15.49], [6.138, 8.541, 13.932], [4.468, 2.174, 15.843], [2.115, 6.182, 14.934], [7.869, 9.261, 15.416], [8.152, 7.844, 17.695], [5.904, 8.032, 11.204], [8.629, 1.039, 13.089], [0.211, 2.24, 18.792]]}, "structure_after_r2SCAN": {"cell_angstrom": [10.5, 10.5, 29.0], "elements": "Si Si O O Si O Si O Si Si O O O O O O Si O O Si O O Si O O O O O Si O O O O Si O O Si Si O O Si O Si Si O O Si Si O O O O O O Si O O O O O O O Si O O Si O Si Si O O Si O O O O O O Hf O Hf O O O Hf O O O O O O O Hf O O Hf O O O Hf O Hf Hf Hf Hf O Hf O Hf Hf O Hf O O O O O Hf O O Hf Hf O O Hf Hf O O O O O O O O O Hf Hf O O O Hf O Hf Hf O O Ga O Sr Ga Ga Ga O O Sr Sr O O O O Sr O", "tags": "010100001110000111011110010011111110011000011100010101100011100111101110222111122111211111221222111121221221211221212112212121111211122211211112111111111111111111", "positions_angstrom": [[4.026, 0.804, 6.064], [6.353, 4.563, 13.982], [7.85, 9.579, 5.218], [7.626, 7.02, 9.604], [6.425, 9.243, 5.975], [7.815, 1.216, 8.432], [9.622, 6.257, 5.893], [5.628, 2.714, 8.711], [4.738, 8.488, 10.064], [2.714, 1.348, 11.389], [9.479, 2.72, 11.437], [0.784, 2.546, 5.373], [5.471, 4.987, 5.424], [0.204, 5.222, 5.192], [9.85, 6.064, 7.512], [5.127, 7.631, 8.757], [7.043, 2.304, 9.305], [1.809, 9.497, 8.894], [6.724, 6.075, 7.485], [6.27, 6.485, 8.918], [10.427, 4.447, 9.676], [3.63, 3.831, 10.149], [9.067, 3.898, 10.458], [9.876, 7.841, 5.546], [8.093, 5.905, 5.383], [5.102, 10.071, 9.97], [2.8, 4.302, 5.312], [1.184, 4.244, 7.386], [8.537, 6.21, 12.583], [6.695, 1.723, 10.757], [1.304, 6.648, 9.079], [2.308, 1.434, 9.765], [1.894, 0.117, 12.036], [4.721, 4.038, 9.015], [5.664, 5.201, 9.656], [3.598, 0.368, 7.597], [8.024, 10.09, 8.341], [1.715, 8.135, 9.779], [4.375, 7.18, 14.034], [4.524, 2.376, 5.908], [1.084, 0.961, 5.676], [5.212, 10.276, 5.591], [9.383, 9.387, 5.788], [7.504, 8.194, 10.695], [8.605, 5.18, 11.345], [6.625, 10.285, 12.256], [1.238, 4.073, 5.774], [2.177, 0.593, 8.386], [4.113, 4.438, 7.565], [10.541, 9.67, 13.576], [6.049, 7.687, 5.577], [3.239, 8.058, 10.446], [2.629, 0.649, 5.195], [8.052, 9.517, 9.887], [5.686, 0.514, 11.204], [6.734, 9.429, 7.578], [9.28, 9.691, 7.393], [1.032, 0.646, 7.264], [5.454, 3.916, 12.782], [7.98, 3.605, 9.328], [0.723, 8.448, 11.077], [10.432, 10.447, 5.094], [4.257, 4.004, 6.007], [2.176, 8.187, 13.162], [5.352, 4.803, 15.233], [1.15, 9.22, 12.489], [8.305, 7.764, 12.039], [0.467, 5.274, 8.406], [2.902, 6.789, 13.53], [7.196, 5.893, 13.452], [4.295, 1.15, 11.731], [6.55, 6.152, 5.89], [6.019, 10.284, 22.755], [8.485, 8.864, 21.412], [3.469, 10.407, 22.868], [2.332, 2.122, 16.474], [9.36, 10.794, 16.725], [0.901, 1.7, 20.987], [9.935, 9.113, 15.693], [0.492, 10.435, 22.911], [10.321, 1.861, 22.558], [3.343, 8.111, 16.873], [0.685, 8.516, 20.799], [0.545, 3.93, 14.561], [10.088, 5.198, 22.425], [10.508, 7.164, 15.83], [7.586, 0.587, 19.158], [3.13, 3.588, 19.242], [0.688, 4.984, 20.658], [8.088, 7.244, 19.484], [3.58, 7.065, 22.796], [8.509, 5.012, 21.241], [2.709, 1.798, 18.422], [1.084, 3.524, 22.705], [8.954, 6.89, 22.886], [7.24, 10.469, 21.185], [10.18, 10.426, 19.419], [2.501, 2.73, 12.211], [5.873, 4.205, 18.464], [4.518, 6.623, 16.01], [6.049, 1.808, 20.949], [4.229, 8.812, 18.702], [4.724, 8.747, 22.306], [2.414, 3.52, 21.179], [7.128, 10.361, 16.561], [3.237, 8.774, 20.892], [2.125, 10.47, 21.262], [8.536, 3.156, 19.196], [4.776, 1.561, 22.559], [6.384, 2.368, 18.861], [10.592, 6.62, 18.762], [10.146, 8.54, 22.463], [0.894, 6.95, 22.767], [5.356, 6.961, 18.277], [3.314, 5.312, 20.951], [2.811, 10.393, 19.114], [6.302, 2.251, 23.567], [4.318, 5.288, 19.01], [0.687, 8.801, 17.479], [9.171, 3.47, 23.267], [7.45, 6.839, 21.368], [10.09, 4.526, 18.75], [8.56, 1.38, 21.837], [3.431, 5.425, 17.199], [4.843, 5.448, 22.46], [7.346, 6.848, 17.613], [6.412, 7.27, 15.913], [7.142, 2.044, 16.968], [2.773, 7.041, 19.163], [4.0, 3.525, 22.63], [5.715, 8.999, 20.517], [8.379, 5.133, 17.213], [4.658, 1.751, 18.052], [6.072, 7.277, 22.743], [3.254, 1.656, 21.038], [2.207, 6.974, 21.198], [9.47, 1.454, 18.413], [5.789, 5.648, 20.727], [6.532, 4.803, 23.247], [9.709, 2.809, 16.671], [1.631, 6.906, 17.374], [5.682, 9.581, 17.697], [9.831, 8.536, 18.952], [7.361, 3.318, 22.327], [9.959, 6.146, 13.308], [2.885, 5.619, 12.389], [0.941, 3.261, 16.221], [0.814, 4.922, 17.092], [0.748, 4.284, 12.211], [0.367, 5.703, 14.907], [8.107, 3.52, 16.266], [3.862, 4.077, 11.939], [7.49, 3.486, 14.508], [5.946, 0.344, 15.158], [6.284, 8.548, 13.787], [4.709, 2.298, 15.621], [2.244, 6.183, 14.902], [8.159, 9.468, 14.914], [8.498, 8.468, 17.294], [5.9, 8.021, 11.152], [8.553, 0.982, 13.068], [0.693, 2.71, 18.676]]}, "run_times": ["melt and quench of 2 cells with the learned potential PET-MAD, 64 runs (162 atoms): 2,303 to 5,479 s each on 4 vCPUs (AMD EPYC, Intel Xeon).", "r²SCAN relaxation, 128 runs (162 atoms): 106 to 926 s each on 16 vCPUs (AMD EPYC, Intel Xeon).", "HSE06 single point, 4 runs (162 atoms): 407 to 569 s each on 16 vCPUs (AMD EPYC)."]}